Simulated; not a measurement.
{"formula": "Ba3Sc2O5Te", "space_group": "P4/mmm", "property": "elastic stiffness", "method": {"name": "r²SCAN, from the stresses under strains of about 1% with the atoms relaxed, at 0 K", "program": "dft", "known_error": "In our tests of r²SCAN on semiconductors and insulators without moments, the bulk modulus was typically 6% from the measured one (167 crystals), and the shear modulus 4%, mostly too high (57)."}, "notes": ["The constants are the independent ones, in Voigt's notation, with x along a and y in the plane of a and b.", "The first three moduli are a polycrystal's, as Hill's means of Reuss's and Voigt's bounds, and they give the sound speeds and the Debye temperature. The hydrostatic bulk modulus is a single crystal's, in the limit of zero pressure. The minimum conductivity is Cahill's estimate of what vibrations alone would carry in the same solid fully disordered, at high temperature, and isn't the crystal's.", "An elastically stable crystal can still have unstable vibrations.", "The values leave out spin–orbit coupling.", "The remaining notes are on the crystal's structure and ground state.", "The gap in r²SCAN is typically 20 to 30% too narrow, by our tests.", "With spin–orbit coupling a gap in r²SCAN is usually too narrow, so it needn't be nearer the real one than the gap without."], "structure": {"cell": {"a": 4.211, "c": 11.828}, "sites": [["Ba", "1a", 0, 0, 0], ["Ba", "2g", 0, 0, 0.3321], ["Sc", "2h", 0.5, 0.5, 0.1663], ["O", "1c", 0.5, 0.5, 0], ["O", "4i", 0, 0.5, 0.1886], ["Te", "1d", 0.5, 0.5, 0.5]], "relaxed_in": "r²SCAN", "starting_structure": "a calculated one, made by putting other elements into a structure from the Materials Project or the Crystallography Open Database and relaxing it with the learned potential PET-OMat"}, "values": {"bulk_modulus_GPa": 80.8, "shear_modulus_GPa": 48.0, "young_modulus_GPa": 120, "poisson_ratio": 0.25, "elastically_stable": true, "elastic_constants_GPa": {"C11": 158, "C12": 80.9, "C13": 47.3, "C33": 96.5, "C44": 46.9, "C66": 77.1}, "density_g_per_cm3": 5.62, "hydrostatic_bulk_modulus_GPa": 76.6, "bulk_modulus_bounds_GPa": [76.6, 84.9], "shear_modulus_bounds_GPa": [45.9, 50.0], "universal_anisotropy_index": 0.56, "bulk_over_shear_modulus": 1.68, "young_moduli_along_x_y_z_GPa": [111, 111, 77.8], "linear_compressibilities_along_x_y_z_per_TPa": [2.64, 2.64, 7.77], "longitudinal_sound_speed_km_per_s": 5.08, "transverse_sound_speed_km_per_s": 2.92, "mean_sound_speed_km_per_s": 3.25, "debye_temperature_K": 362, "minimum_lattice_thermal_conductivity_W_per_m_K": 0.85}, "ground_state": {"method": "r²SCAN", "program": "dft", "energy_above_hull_meV_per_atom": 0, "magnetic_order": "none"}, "run_times": {"this_property": ["r²SCAN relaxation in a fixed cell for the elastic constants, 3 runs (11 atoms, 100 k-points): from 11 s (4 steps) to 13 s (5 steps) on 16 vCPUs (AMD EPYC), summing to 36 s.", "r²SCAN relaxation in a fixed cell for the elastic constants, 2 runs (11 atoms, 100 k-points): 11 s (1 step) and 29 s (4 steps) on 4 vCPUs (AMD EPYC).", "Together these used 12 vCPU-minutes."]}}